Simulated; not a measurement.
{"formula": "ZnPu2F8", "space_group": "C2/m", "property": "orbital make-up of the electronic states", "method": {"name": "r²SCAN+U (U = 1 eV on Pu), with Löwdin's projections of the states", "program": "dft", "known_error": "We haven't tested it with a U on an f shell, and without a U another choice of orbitals often changes a share by 10 to 60% of itself, and typically moves a centre by 0.1 eV, or by 0.3 for an early metal's d and 0.7 for a metal's p."}, "notes": ["The DFT code projects the states on free atoms' orbitals, made orthogonal by Löwdin's method, and our own script averages over energy, so counts and shares are approximate.", "A shell's centre is the mean energy of the middle 80% of its filled states, over all its element's atoms, and its marks are the means around their 10% and 90% points. Its count includes its share of the bonds, so a formally empty shell has one too.", "What a shell has below the lowest energy that is counted, as in the 2s bands of N, O and F, is left out, so its count can be short.", "In our tests against measurement (in arXiv:1505.05245 and arXiv:2007.11150), r²SCAN put the d states of Zn and Cd 1.6 to 3.2 eV too high.", "Energies are from the valence-band top, and states are counted down to −12 eV, or −17 for Zn 3d. A shell may have gaps between its marks, so its centre is a mean and needn't be a level. Weight in a distant band can pull a mark far out, and the centre too.", "The U lowers the filled states of the shell that it acts on and raises the empty ones, so these figures depend on its size.", "In reality the 5f states of Pu are much changed by spin–orbit coupling and by correlation, which are left out, so their figures are only a rough guide.", "The shares of the highest filled and the lowest empty state are means over any states that are degenerate with them. Those within 0.3 eV can differ, since a flatter band nearby can outweigh that state.", "The rest of the states lies in shells that aren't named, such as most elements' outer s, or in no orbital, as between the atoms. Most metals' empty p shells aren't projected on, so their neighbours' counts and shares take in part of that weight.", "The d shell of Pu is wide enough to take in part of the neighbours' states, so its weight in the filled states can be too high.", "The remaining notes are on the crystal's structure and ground state.", "With spin–orbit coupling a gap in r²SCAN+U is usually too narrow, so it needn't be nearer the real one than the gap without.", "r²SCAN+U can choose the wrong magnetic order, or give one to a crystal that really has none."], "caution": "The crystal's structure or ground state is in some doubt; see the notes after the results.", "structure": {"cell": {"a": 9.878, "b": 7.342, "c": 4.697, "beta": 108.66}, "sites": [["Zn", "2a", 0, 0, 0], ["Pu", "4i", 0.3247, 0, 0.6453], ["F", "4i", 0.1205, 0, 0.753], ["F", "4i", 0.4176, 0, 0.1984], ["F", "8j", 0.1473, 0.1874, 0.2632]], "relaxed_in": "r²SCAN+U (U = 1 eV on Pu)", "starting_structure": "a calculated one from the Alexandria database"}, "values": {"filled_shells": {"Zn 3d": {"electrons_per_atom": 9.9, "centre_eV": -5.59, "lower_mark_eV": -7.2, "upper_mark_eV": -3.5}, "Pu 6d": {"electrons_per_atom": 0.9, "centre_eV": -6.06, "lower_mark_eV": -7.2, "upper_mark_eV": -4.5}, "Pu 5f": {"electrons_per_atom": 5.2, "centre_eV": -0.6, "lower_mark_eV": -2.6, "upper_mark_eV": 0.0}, "F 2p": {"electrons_per_atom": 5.6, "centre_eV": -5.4, "lower_mark_eV": -6.9, "upper_mark_eV": -4.0}}, "shares_within_0.3_eV_of_the_valence_band_top_percent": {"Pu 5f": 96, "F 2p": 3, "the rest": 1}, "shares_within_0.3_eV_of_the_conduction_band_bottom_percent": {"Pu 5f": 94, "F 2p": 3, "Pu 6d": 1, "the rest": 1}, "shares_of_the_highest_filled_state_percent": {"Pu 5f": 95, "F 2p": 4, "the rest": 1}, "shares_of_the_lowest_empty_state_percent": {"Pu 5f": 96, "F 2p": 2, "Pu 6d": 1, "the rest": 1}}, "ground_state": {"method": "r²SCAN+U", "program": "dft", "energy_above_hull_meV_per_atom": 90, "magnetic_order": "antiferromagnetic"}, "notes_on_the_results": {"notes": ["The remaining notes are on the crystal's structure and ground state.", "The ground state's moments on plutonium are the spins alone, without the orbital moments that spin–orbit coupling brings. The real moments on plutonium, and their order, may be quite different, or they may vanish.", "The electrons with a U may settle in several states, and this is the lowest that a search found in this cell."]}, "run_times": {"this_property": ["r²SCAN+U single point with density of states (11 atoms, 150 k-points, 1,300-point k-mesh for the density of states, spin-polarised): 1.9 min on 16 vCPUs (Intel Xeon)."]}}